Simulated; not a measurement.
{"formula": "Zr6NiAu2", "space_group": "P-62m", "property": "Mössbauer parameters", "of": {"nucleus": "197Au"}, "method": {"name": "r²SCAN", "program": "dft", "known_error": "Those of linear gold(I) were 11 to 38% too small, and those of square-planar gold(III) up to 1.9 mm/s off, most of all where the measured one is near zero."}, "notes": ["Spin–orbit coupling is left out, which can move the gradients at and beside Au. In our tests it moved some heavy elements' by next to nothing, and Bi's in Bi₂Se₃ by over half.", "The line was fitted to shifts from −1.47 to +2.45 mm/s, so one outside that range may be further off."], "structure": {"cell": {"a": 7.919, "c": 3.36}, "sites": [["Zr", "3f", 0.4017, 0, 0], ["Zr", "3g", 0.7536, 0, 0.5], ["Ni", "1a", 0, 0, 0], ["Au", "2d", "1/3", "2/3", 0.5]], "relaxed_in": "r²SCAN", "starting_structure": "a calculated one from the Alexandria database"}, "values": {"sites": {"Au": {"isomer_shift_mm_per_s": null, "quadrupole_splitting_mm_per_s": 3.48, "Vzz_1e21_V_per_m2": 32.8, "asymmetry": 0, "Vzz_axis": "along c"}}}, "ground_state": {"method": "r²SCAN", "program": "dft", "energy_above_hull_meV_per_atom": 61, "magnetic_order": "none"}, "notes_on_the_results": {"notes": ["The parameters are for atoms at rest. Velocities are for the γ ray of 77.3 keV. The splitting has the sign of eQVzz, for the ground level's tabulated quadrupole moment Q of +547 mb (Stone, IAEA, INDC(NDS)-0833, 2021).", "At Au the isomer shift comes out as +6.08 mm/s.", "By Löwdin's projections in the DFT code, Au's d orbitals hold 9.50 electrons, and dxy + dx²−y² − (dxz + dyz)/2 − dz² is −0.06, with z along the axis of Vzz. These counts move charge from anions to cations, so they compare only between sites with like neighbours, and to about 0.03 electron. A positive imbalance makes Vzz more positive, but uneven p orbitals, which aren't counted, often outweigh it.", "The isomer shift is against a source in Pt, from the density at the nucleus by a straight line that is fitted to the measured shifts of 12 sites. It misses those by nearly a fifth of their range, so the shift isn't given as a value."]}, "run_times": {"this_property": ["r²SCAN single point with electric field gradients (9 atoms, 2,904 k-points): 2.8 min on 4 vCPUs (Intel Xeon).", "r²SCAN single point with electric field gradients on a coarser k-mesh as a check (9 atoms, 1,216 k-points): 2.3 min on 4 vCPUs (Intel Xeon).", "r²SCAN single point (9 atoms, 735 k-points): 39 s on 4 vCPUs (AMD EPYC).", "Together these used 23 vCPU-minutes."]}}